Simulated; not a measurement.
{"formula": "Y8SiTe4Se3", "space_group": "R-3m", "property": "surface energy and work function", "of": {"face": "(0 1 -1 2)", "terminations": ["2 Y, with Te2Se2 at 0.16 Å beneath it as cut", "2 Y, with SiTe2Se at 0.11 Å beneath it as cut"]}, "method": {"name": "r²SCAN+rVV10 on a slab", "program": "dft", "known_error": "In our r²SCAN tests, work functions were 0.2 eV too low on average and up to 0.7 (37 faces of 16 crystals), and five elements' mean surface energies within 21% of measurement; compounds' are untested."}, "notes": ["The surface stress is rough: in our test on one face of a metal, it went from 0.8 to 1.9 N/m with the mesh and the thickness.", "The cut breaks 5.6 Y–Te (3.10 to 3.19 Å), 4.2 Y–Se (2.85 to 2.88 Å) and 1.4 Y–Si (2.78 Å) bonds per nm², for the two new faces together.", "The slab's two sides differ, so its energy and stress are their means, and any pair of numbers is in the order of the terminations.", "The slab is bare and stoichiometric. A learned potential (PET-OMat) chose its cut and starting positions, from which r²SCAN+rVV10 relaxed it, with its middle held. A reconstruction may have been missed, and no other thickness was tried.", "The values leave out spin–orbit coupling."], "structure": {"cell": {"a": 8.347, "c": 21.091}, "sites": [["Y", "6c", 0, 0, 0.2608], ["Y", "18h", 0.1615, 0.8385, 0.0719], ["Si", "3a", 0, 0, 0], ["Te", "3b", 0, 0, 0.5], ["Te", "9d", 0.5, 0, 0.5], ["Se", "9e", 0.5, 0, 0]], "relaxed_in": "r²SCAN+rVV10", "starting_structure": "a calculated one from the Alexandria database", "slab": {"atoms": 32, "thickness_A": 11.9, "surface_cell": {"a": 8.35, "b": 8.52, "gamma": 90.0}}}, "values": {"mean_surface_energy_J_per_m2": 0.75, "work_function_eV": [2.65, 2.99], "mean_tensile_surface_stress_averaged_over_directions_N_per_m": 1.4, "outer_atoms_move_out_from_slab_middle_A": [{"Y": -0.27}, {"Y": -0.17}]}, "ground_state": {"method": "r²SCAN+rVV10", "program": "dft", "energy_above_hull_meV_per_atom": 12, "magnetic_order": "none"}, "run_times": {"this_property": ["The learned potential PET-OMat, first guess at the structure, which DFT may not use (16 atoms): 8 s on 4 vCPUs (AMD EPYC).", "The learned potential PET-OMat, screening and relaxations of candidate slabs, 3 runs (at most 112 atoms): from 38 s (1 face) to 3.9 min (13 faces) on 16 vCPUs (AMD EPYC), summing to 5.3 min.", "r²SCAN+rVV10 relaxation in a fixed cell, 5 runs (32 atoms, 25 k-points, cell with vacuum): from 49 s (4 steps) to 3.0 min (6 steps) on 16 vCPUs (Intel Xeon), summing to 7.9 min.", "r²SCAN+rVV10 single point, 8 runs: from 41 s (16 atoms, 490 k-points) to 1.9 min (16 atoms, 539 k-points) on 16 vCPUs (Intel Xeon), summing to 11 min.", "Together these used 6.4 vCPU-hours.", "These runs were for 5 cuts of its faces together."]}}